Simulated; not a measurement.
{"formula": "K3Sb", "space_group": "Fm-3m", "property": "point defect", "of": {"defect": "Se on Sb's site"}, "method": {"name": "HSE06 supercell at one k-point, with the atoms held where r²SCAN+rVV10 left them after a search in PBEsol, and corrected for its size", "program": "VASP 6.6.1, with our DFT code for the band gap and the permittivities, and pydefect 0.10.1 for the correction"}, "notes": ["Charges from +1 to −1 were calculated, in a supercell of 48 atoms whose images lie 11.9 Å apart. There, at one mean-value k-point, away from Γ, VASP relaxed eleven defect structures with PBEsol, and then, with r²SCAN+rVV10, the best at each charge that the defect held. A relaxation stops, often at its first step in the second functional, once it is predicted to gain under 4 meV more in the first or 8 meV in the second, and that gain is counted. One that runs out of steps may have up to 50 meV left. The size correction (after Kumagai and Oba) uses a static permittivity of 14.3.", "Only the nearest neighbours are listed, so longer bonds may be left out.", "A shallow level's depth isn't the hybrid's own, since the model takes its mass and permittivity from the study in r²SCAN.", "The remaining notes are on the crystal's structure and ground state.", "The gap in r²SCAN+rVV10 is typically 20 to 30% too narrow, by our tests.", "With spin–orbit coupling a gap in r²SCAN+rVV10 is usually too narrow, so it needn't be nearer the real one than the gap without."], "caution": "Some of these results are doubtful; see the notes after them.", "structure": {"cell": {"a": 8.382}, "sites": [["K", "4a", 0, 0, 0], ["K", "8c", 0.25, 0.25, 0.25], ["Sb", "4b", 0.5, 0.5, 0.5]], "relaxed_in": "r²SCAN+rVV10", "starting_structure": "a measured one from the Crystallography Open Database"}, "values": {"host_band_gap_eV": 1.47, "stable_charges": [1, 0], "transition_levels": [{"charges": "+1/0", "above_valence_band_eV": 1.46, "below_conduction_band_eV": 0.01, "kind": "shallow donor"}]}, "ground_state": {"method": "r²SCAN+rVV10", "program": "our DFT code", "energy_above_hull_meV_per_atom": 0, "magnetic_order": "none"}, "notes_on_the_results": {"notes": ["VASP then ran HSE06 on two of the defect's structures and on the perfect cell, with the atoms held. Those are the states that were stable in r²SCAN or might become so, and the hybrid hasn't tested any other charge. The valence-band top is the perfect cell's highest level, moved by r²SCAN's step from its k-point to the true top, and the gap of 1.5 eV is HSE06's by our DFT code. These values leave out spin–orbit coupling, which narrows the ground state's gap by 0.13 eV.", "As the Fermi level rises through the gap, the defect's charge goes from +1 to 0. (+1/0) is shallow: no deeper state of its electron was found, and a hydrogen-like model with a calculated band mass of 0.18 free-electron masses binds it by roughly 0.012 eV. No negative state was found to be stable in the gap.", "Counting from the valence-band top, the study from r²SCAN+rVV10's energies, in the same gap, has (+1/0) shallow, about 0.012 eV from the conduction-band bottom by a hydrogen-like model.", "At a charge of +1, it has 8 K at 3.48 to 3.55 Å, where Sb had 14 K at 3.63 to 4.19 Å (of which 6 K are now 4.40 to 4.53 Å away).", "At a charge of −1 at least one starting structure didn't settle, or rearranged the whole cell, and is left out. At a charge of −1 the extra electrons spread widely from each of the search's usual starting structures that settled in PBEsol, whose conduction band lies too low. So four distorted starting structures were relaxed again at a k-point where that band lies 0.58 eV higher. None gave a settled structure with those electrons localised in the gap. A DX centre isn't ruled out.", "Another form of this crystal is 1 meV per atom lower, so this one may be unstable to a distortion that this supercell can't hold."], "on_the_method": {"known_error": "Twenty donors' levels were 0.13 eV from measured ones on average, but the eight deeper than 0.1 eV were 0.3 off and the worst 1.2."}}, "run_times": {"this_property": ["Our DFT code, r²SCAN single point, 2 runs (4 atoms): 6 s (4×4×4 k-mesh) and 6 s (7×7×7 k-mesh) on 4 vCPUs (AMD EPYC).", "Our DFT code, r²SCAN single point with band energies, 2 runs (4 atoms, 4×4×4 k-mesh): 5 s (bands at 2 k-points) and 7 s (bands at 32 k-points) on 4 vCPUs (AMD EPYC).", "Our DFT code, HSE06 single point (4 atoms, 5×5×5 k-mesh): 11 s on 16 vCPUs (AMD EPYC).", "Our DFT code, r²SCAN single point with band energies (4 atoms, 5×5×5 k-mesh, bands at 4 k-points): 5 s on 4 vCPUs (AMD EPYC).", "Our DFT code, r²SCAN DFPT Γ-point phonons, permittivity and Born charges with their ground state (4 atoms, 6×6×6 k-mesh, further k-points of its own for the field's response): 28 s on 4 vCPUs (AMD EPYC).", "pydefect, finite-size charge corrections, 11 runs: 2 to 3 s each on 4 vCPUs (Intel Xeon), summing to 23 s.", "Its runs, timed or not, include those on the perfect crystal, and the semilocal search for the defect's structures."]}}